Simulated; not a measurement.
{"formula": "TlPSeS2", "space_group": "Immm", "property": "electric field gradients and quadrupole couplings", "method": {"name": "r²SCAN+rVV10", "program": "dft", "known_error": "In our tests on 74 crystals, 83 quadrupole couplings of various elements lay typically 10% from the measured ones, and within 25% four times in five, though small ones can be far off."}, "notes": ["The gradients are for atoms at rest. Vzz is the tensor's principal value of largest size. A coupling is the size of eQVzz/h, for the isotope's tabulated quadrupole moment Q (Stone, IAEA, INDC(NDS)-0833, 2021).", "Spin–orbit coupling is left out, which can move the gradients at and beside Tl. In our tests it moved some heavy elements' by next to nothing, and Bi's in Bi₂Se₃ by over half.", "We haven't compared a gradient at Tl with measurement, so the known error doesn't cover it.", "The remaining notes are on the crystal's structure and ground state.", "The gap in r²SCAN+rVV10 is typically 20 to 30% too narrow, by our tests."], "structure": {"cell": {"a": 6.935, "b": 7.837, "c": 9.277}, "sites": [["Tl", "4g", 0, 0.2619, 0], ["P", "4i", 0, 0, 0.331], ["Se", "4h", 0, 0.2147, 0.5], ["S", "8m", 0.2427, 0, 0.2183]], "relaxed_in": "r²SCAN+rVV10", "starting_structure": "a calculated one, made by putting other elements into a structure from the Materials Project or the Crystallography Open Database and relaxing it with the learned potential PET-OMat"}, "values": {"sites": {"Tl": {"Vzz_1e21_V_per_m2": -3.65, "asymmetry": 0.36}, "P": {"Vzz_1e21_V_per_m2": -3.83, "asymmetry": 0.59}, "Se": {"Vzz_1e21_V_per_m2": -45.7, "asymmetry": 0.55}, "S": {"Vzz_1e21_V_per_m2": 17.5, "asymmetry": 0.1, "Vzz_axis": "towards a neighbouring P", "isotope": "33S", "quadrupole_coupling_size_MHz": 29.4, "highest_NQR_line_MHz": 14.7}}}, "ground_state": {"method": "r²SCAN+rVV10", "program": "dft", "energy_above_hull_meV_per_atom": 7, "magnetic_order": "none"}, "notes_on_the_results": {"notes": ["Among the atoms of S, Vzz lies along 2 different directions.", "By Löwdin's projections, S's p orbital along the axis of Vzz holds 1.17 electrons, and the two across it 1.68 each on average. These counts move charge from anions to cations, so they compare only between sites with like neighbours, and to about 0.03 electron. In our tests such counts followed large changes of a gradient, but not always those of about 10%.", "The remaining notes are on the crystal's structure and ground state.", "The crystal's strongest bonds, judged by their lengths, formed chains before its relaxation, and now form a three-dimensional network."]}, "run_times": {"this_property": ["r²SCAN+rVV10 single point with electric field gradients (10 atoms, 144 k-points): 13 s on 4 vCPUs (AMD EPYC).", "r²SCAN+rVV10 single point (10 atoms, 144 k-points): 12 s on 4 vCPUs (AMD EPYC).", "Together these used 1.7 vCPU-minutes."]}}